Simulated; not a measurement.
{"formula": "Hf3SnO8", "space_group": "P2", "property": "point defect", "of": {"defect": "Hf vacancy", "site": ["Hf", "1a", 0, 0, 0]}, "method": {"name": "r²SCAN supercell at one k-point, searched from several starting structures in PBEsol, corrected for its size, and set against HSE06's band edges", "program": "VASP 6.6.1, with our DFT code for the band edges and the permittivity, our DFT code for the search for higher spins, and pydefect 0.10.1 for the correction", "known_error": "This sort of defect wasn't checked systematically, but donors' levels deeper than 0.1 eV were 0.4 eV from measured ones on average, and anion vacancies' 0.6 eV, and localised holes were up to 0.8 eV too deep; formation energies were 0.5 eV off for Schottky and Frenkel pairs, nearly all in halides, and a like calculation of neutral oxygen vacancies was 0.8 eV off."}, "notes": ["At a charge of −2 or above, the vacancy's holes can bond the anions around it in many ways. So further starting structures brought those anions together, or moved one towards the empty site. The most promising new structures, if any, were also relaxed in r²SCAN, and count where it finds them clearly lower. A still lower one isn't ruled out.", "The remaining notes are on the crystal's structure and ground state.", "The gap in r²SCAN is typically 20 to 30% too narrow, by our tests."], "caution": "Some of these results are doubtful; see the notes after them.", "values": {"host_band_gap_eV": 5.51, "stable_charges": null, "transition_levels": [{"charges": "+4/+3", "above_valence_band_eV": 0.98, "below_conduction_band_eV": 4.53}, {"charges": "+3/+2", "above_valence_band_eV": null, "below_conduction_band_eV": null}, {"charges": "+2/+1", "above_valence_band_eV": null, "below_conduction_band_eV": null}, {"charges": "+1/-3", "above_valence_band_eV": null, "below_conduction_band_eV": null}, {"charges": "-3/-4", "above_valence_band_eV": 2.31, "below_conduction_band_eV": 3.2, "kind": "hole localised at the defect"}], "formation_energy_with_fermi_level_at_valence_band_top_eV": {"+4": 3.31, "+3": 4.29, "+2": null, "+1": 6.5, "0": 8.34, "-1": 10.14, "-2": 12.24, "-3": 13.76, "-4": null}, "formation_energy_with_fermi_level_in_mid_gap_eV": null, "growth_for_these_energies": {"favours_the_defect": "most", "chemical_potentials_from_elements_at_0_K_eV": {"Hf": -9.21}, "in_equilibrium_with": ["the phases into which the crystal would decompose, in its place", "O₂ gas at 1000 K and 1 bar", "solid HfO₂ from the Materials Project"]}, "opposite_growth": {"chemical_potentials_from_elements_at_0_K_eV": {"Hf": -5.8}, "in_equilibrium_with": ["the phases into which the crystal would decompose, in its place", "elemental Sn", "solid HfO₂ from the Materials Project", "solid SnO₂ from the Materials Project"], "adds_to_formation_energy_eV": 3.41}, "unpaired_electrons": {"+4": 2, "+3": 1, "+2": null, "+1": 1, "-3": 1, "-4": null}}, "structure": {"cell": {"a": 4.882, "b": 5.728, "c": 5.217, "beta": 90.51}, "sites": [["Hf", "1a", 0, 0, 0], ["Hf", "1b", 0, 0.6424, 0.5], ["Hf", "1c", 0.5, 0.4998, 0], ["Sn", "1d", 0.5, 0.1474, 0.5], ["O", "2e", 0.2208, 0.7115, 0.83], ["O", "2e", 0.231, 0.9239, 0.329], ["O", "2e", 0.2729, 0.4225, 0.3251], ["O", "2e", 0.2752, 0.2105, 0.8249]], "relaxed_in": "r²SCAN", "starting_structure": "a calculated one from the Materials Project"}, "ground_state": {"method": "r²SCAN", "program": "our DFT code", "energy_above_hull_meV_per_atom": 34, "magnetic_order": "none"}, "notes_on_the_results": {"notes": ["Charges from +4 to −4 were calculated, in a supercell of 96 atoms whose images lie 11.3 Å apart. There, at one mean-value k-point, away from Γ, VASP relaxed 83 defect structures with PBEsol, and then, with r²SCAN, the best at each charge that the defect held. A relaxation stops, often at its first step in the second functional, once it is predicted to gain under 4 meV more in the first or 8 meV in the second, and that gain is counted. One that runs out of steps may have up to 50 meV left. The size correction (after Kumagai and Oba) uses a static permittivity of 17 to 21 by axis. Of three sites it is on the one that is lowest at a charge of −4, by 0.10 and 0.15 eV in PBEsol. Its other charges were started only there, and on another site its levels may differ.", "Aligned by the mean electrostatic potential, HSE06's valence-band top lies 0.75 eV below r²SCAN's, and its conduction-band bottom 0.34 eV above r²SCAN's, whose gap is 4.41 eV with the supercell's settings. These values leave out spin–orbit coupling, which hardly changes the ground state's gap. Unless it is said below, a deep level stays put while those edges move, so its depth changes by that edge's shift.", "At the level (−3/−4) the hole is localised on a single O (one with 2 Hf and 1 Sn neighbours). Its energy is taken from the orbital that it empties, in the distorted cell with that orbital filled, since r²SCAN would spread it out, and moves with the valence-band top from r²SCAN to HSE06.", "At a charge of −4, its 6 nearest O (at first 2.03 to 2.17 Å away) move by 0.2 to 0.4 Å outwards. At a charge of +1, with one unpaired electron and 81% of the atoms' spin on three O, one O atom nearby moves 2.3 Å, into the empty site, and then has 1 O at 1.24 Å. At a charge of +3, with one unpaired electron and 56% of the atoms' spin on one O, one O atom nearby moves 1.9 Å, into the empty site, and then has 2 O at 1.45 Å, while one other O atom moves 1.4 Å, and 5 atoms have between them formed 3 O–O bonds of 1.37 to 1.45 Å. At a charge of +4, with two unpaired electrons and 64% of the atoms' spin on two O, one O atom nearby moves 1.9 Å, into the empty site, and then has 2 O at 1.44 Å, while one other O atom moves 1.6 Å, and 5 atoms have between them formed 3 O–O bonds of 1.32 to 1.44 Å. At a charge of −3 the defect has the localised hole. 82% of its orbital is on one O. The O's bond to Sn, of 2.01 Å, lengthens by 0.04 Å, and its 2 bonds to Hf, of 2.03 to 2.45 Å, lengthen by between 0.20 and 0.79 Å. The O moves 0.60 Å relative to those neighbours.", "These energies put the crystal 34 meV per atom above its competing phases of other formulas, so it is taken as level with them, which narrows the chemical potentials' range or fixes them.", "Where a closed shell's last filled and first empty orbitals lay close in energy and were at least partly localised, our DFT code relaxed it in r²SCAN both without spin and as a triplet. For the charge of +4, where they lay 0.48 eV apart, the triplet was then relaxed in VASP too, and there it lies 0.36 eV lower than the closed shell, and so takes its place. For the charge of +2, where they lay 0.39 eV apart, the triplet was then relaxed in VASP too, and there it lies 0.14 eV lower than the closed shell, and so takes its place. So the spin at +2 is unsure in r²SCAN. No state with opposed spins and no net moment was sought.", "This method gives each carrier all of its band edge's move from r²SCAN to HSE06, or none of it, though a carrier may really take a part. Carriers that several atoms near the defect share are given none, which may leave the calculated state too low at a charge of +4, +2, +1, 0 and −2. So the energy at a charge of +2 turns on that, and isn't settled. That leaves the list of stable charges and the level (+1/−3) unsettled.", "The state at a charge of +2 came out unstable beside a stable one with an odd electron, from whose structure it wasn't started. So a lower form or spin of it may have been missed, and its energy and levels aren't settled. With the Fermi level at the conduction-band bottom, Sn on Hf's site and a distant vacancy of Sn together seem to cost less, so there this vacancy may turn into such a pair. By this method a hole also traps itself in the perfect crystal, by 0.74 eV, so no more than the rest of its depth binds it to the defect.", "These numbers aren't settled, and are only for information. The charges that came out stable are +4, +3, +1, −3 and −4. With the Fermi level at the valence-band top, the formation energy came out at 5.50 eV at a charge of +2. Counted from the valence-band top, the runs put the level (+3/+1) at 1.11 eV and the level (+1/−3) at 1.81 eV.", "O₂ is taken as no richer than at 1000 K and 1 bar, and all else is at 0 K. With the Fermi level near enough to the conduction-band bottom its energy is below zero, so it would form until it had pushed the Fermi level back.", "The size correction reaches 2.2 eV, so the energy at a charge of −4 is less sure. Its structure at a charge of +2 isn't described here, and may differ by bonds that are broken or made. Each charge's spin was chosen at a k-point that splits degenerate levels, and in PBEsol unless another came close there or a triplet was run as above, so a higher one may be the true one. Only the nearest neighbours are listed, so longer bonds may be left out. HSE06 often makes so wide a gap too narrow, by a few tenths of an eV or, in the widest, by over 2 eV, so levels may lie further from one edge or both than is given, and one just inside the true gap may be missed. The edges' error also passes into the formation energies of charged states, and of those with a shallow or localised carrier.", "Separate calculations, on this crystal or similar ones, suggest that, at a charge of −4, the vacancy may have a lower structure than this search found, in which an atom of another element has left its own site for the empty one. So the values that this is estimated to change most aren't given, and others may be off by some tenths of an eV. The other values and notes are for the structures that were found, which may persist behind a barrier that wasn't calculated."]}, "run_times": {"this_property": ["Our DFT code, r²SCAN single point (12 atoms, 72 k-points): 16 s on 4 vCPUs (Intel Xeon Platinum 8488C).", "Our DFT code, HSE06 single point with band energies (12 atoms, 36 k-points, bands at 2 k-points): 48 s on 16 vCPUs (AMD EPYC).", "Our DFT code, r²SCAN single point with band energies (12 atoms, 128 k-points, bands at 4 k-points): 18 s on 4 vCPUs (Intel Xeon 6975P-C).", "Our DFT code, r²SCAN DFPT Γ-point phonons, permittivity and Born charges with their ground state (12 atoms, 72 k-points, further k-points of its own for the field's response): 28 s on 16 vCPUs (AMD EPYC).", "pydefect, finite-size charge corrections, 92 runs: 2 to 5 s each on 4 vCPUs, summing to 3.3 min.", "Our DFT code, r²SCAN relaxation of a supercell's atoms, to compare its spins, 4 runs (95 atoms, 1 k-point): from 93 s (4 steps) to 24 min (spin-polarised, 7 steps) on 4 vCPUs (Intel Xeon), summing to 41 min.", "Its runs, timed or not, include those on the perfect crystal, and any on an element, but not those behind its hull of competing phases."]}}